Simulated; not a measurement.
{"formula": "Y2Mn4Co3C3", "space_group": "C2/c", "property": "magnetic ground state among collinear orders", "method": {"name": "r²SCAN", "program": "dft", "known_error": "On metals of V to Ni other than oxides and halides in our tests, it told rightly whether a magnet has a net moment or is an antiferromagnet in 82 of 96, made strong magnets' net moments 14% too large on average, and gave moments to 13 of 22 that have no magnetic order. Its competing phases and elements may have used any of our builds. Put on one zero, their energies agreed within 0.13 meV per atom in nine of ten, but about one magnetic run in fifty ended in another state."}, "notes": ["The moments are spins alone, and a site's is that within a sphere whose radius is about 0.4 of its atom's shortest bond.", "A label such as Mn1 counts that element's sites, in the structure's order.", "r²SCAN puts the magnetic metals Cr, Fe and Co too low in energy beside many of their compounds, so one that has been made can seem unstable, most of all where that element is among its competing phases.", "Plain r²SCAN's moments in the antiferromagnetic metals that we tested were about right where the measured ones are large, but 1 to 2 μB too high where those are about 2 μB or less. Plain r²SCAN also gives moments, small or large, to many metals that have no magnetic order."], "caution": "Some of these results are doubtful; see the notes after them.", "values": {"magnetic_order": "antiferromagnetic", "kind_of_order_is_decided_in_this_method": true, "net_moment_μB_per_formula_unit": 0.0, "site_moments_μB": {"Y": [0.08, -0.08], "Mn1": [2.12, -2.12], "Mn2": [2.11, -2.11], "Co1": [1.97, -1.97], "Co2": [1.94, -1.94]}, "list_of_orders": [{"order": "the ground state's order (spins opposed in none of the Co1–Co2 pairs at 2.59 Å, none of the Co2–Mn1 pairs at 2.62 Å, none of the Co1–Mn2 pairs at 2.63 Å, all of the Mn1–Mn2 pairs at 2.71 Å and none of the Mn1–Mn1 pairs at 5.28 Å)", "energy_meV_per_magnetic_atom": -7.7}, {"order": "parallel spins", "energy_meV_per_magnetic_atom": 0}, {"order": "spins opposed in none of the Co1–Co2 pairs at 2.59 Å, none of the Co2–Mn1 pairs at 2.62 Å, half of the Co1–Mn2 pairs at 2.63 Å, half of the Mn1–Mn2 pairs at 2.71 Å and none of the Mn1–Mn1 pairs at 5.28 Å", "energy_meV_per_magnetic_atom": 43}, {"order": "spins opposed in all of the Co1–Co2 pairs at 2.59 Å, none of the Co2–Mn1 pairs at 2.62 Å, all of the Co1–Mn2 pairs at 2.63 Å, all of the Mn1–Mn2 pairs at 2.71 Å and none of the Mn1–Mn1 pairs at 5.28 Å", "energy_meV_per_magnetic_atom": 82}, {"order": "Co opposed to Mn (spins opposed in none of the Co1–Co2 pairs at 2.59 Å, all of the Co2–Mn1 pairs at 2.62 Å, all of the Co1–Mn2 pairs at 2.63 Å, none of the Mn1–Mn2 pairs at 2.71 Å and none of the Mn1–Mn1 pairs at 5.28 Å) (1.5 μB on Co)", "energy_meV_per_magnetic_atom": 128}]}, "structure": {"cell": {"a": 8.951, "b": 5.184, "c": 13.199, "beta": 102.51}, "sites": [["Y", "8f", 0.0412, 0.0809, 0.876], ["Mn", "8f", 0.1084, 0.4051, 0.0777], ["Mn", "8f", 0.2309, 0.4224, 0.4223], ["Co", "4e", 0, 0.4217, 0.25], ["Co", "8f", 0.2525, 0.3346, 0.7486], ["C", "4c", 0.25, 0.25, 0], ["C", "8f", 0.0916, 0.274, 0.5001]], "relaxed_in": "r²SCAN", "starting_structure": "a calculated one from the Open Quantum Materials Database"}, "ground_state": {"method": "r²SCAN", "program": "dft", "energy_above_hull_meV_per_atom": 190}, "notes_on_the_results": {"notes": ["By their coarse meshes of k-points, the list's energies can be several meV off.", "Spins are parallel out to 2.66 Å, and opposed in all of the Mn1–Mn2 pairs at 2.68 Å and in all of the Mn1–Mn1 pairs at 2.69 Å. The spins form (001) layers 2.0 to 2.2 Å apart, three up and three down.", "This is the lowest state found from 84 collinear starts. The list's distances and energies, per Mn or Co atom, are from rougher runs with fewer k-points, on the structure relaxed from parallel spins. With the two compared states relaxed and with the full k-points, this state lies 16.0 meV per Mn or Co atom below parallel spins. The list leaves out further states, from +45 up."]}}